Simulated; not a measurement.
{"formula": "LaAu4Sn6", "space_group": "I-42m", "property": "Bader charges", "method": {"name": "r²SCAN, with Bader's analysis of the density", "program": "our DFT code", "known_error": "In our tests on over 100 crystals, our DFT code's and VASP's mean charges of an element differed by 0.01 e in the median, and by about 0.3 e at most, in perchlorates, where our DFT code's match a calculation with all the electrons."}, "notes": ["A Bader charge is not an oxidation state: in a salt it's usually smaller, and in an alloy it also counts how the atoms share the space.", "Our own script averages the atoms' charges, and gives any maximum of the density on a bond between two like atoms of a non-metal or metalloid to those atoms.", "Electrons between the atoms, as in an electride, count as an atom's unless the density has a maximum there.", "The values leave out spin–orbit coupling.", "The remaining notes are on the crystal's structure and ground state.", "r²SCAN puts grey tin, the reference for Sn, about 0.1 eV per atom too far below white tin, the metal (against the real difference in Mehl et al., arXiv:2010.07168). So a metal's formation energy can be about 0.1 eV too high for each Sn atom, as our fit to measured intermetallics also finds, with a wide scatter. That changes its energy above the hull only where elemental Sn is a competing phase."], "values": {"mean_charges_e": {"La": 1.67, "Au": -1.02, "Sn": 0.4}, "mean_basin_volumes_Å3": {"La": 24.1, "Au": 27.0, "Sn": 25.2}}, "structure": {"cell": {"a": 7.586, "c": 9.855}, "sites": [["La", "2a", 0, 0, 0], ["Au", "8i", 0.2248, 0.2248, 0.3971], ["Sn", "4c", 0, 0.5, 0], ["Sn", "8i", 0.1417, 0.1417, 0.6668]], "relaxed_in": "r²SCAN", "starting_structure": "a calculated one from the Alexandria database"}, "ground_state": {"method": "r²SCAN", "program": "our DFT code", "energy_above_hull_meV_per_atom": 85, "magnetic_order": "none"}, "run_times": {"this_property": ["Our DFT code, r²SCAN single point with Bader charges (11 atoms, 7×7×7 k-mesh): 81 s on 4 vCPUs (Intel Xeon)."]}}